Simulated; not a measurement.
{"material": "amorphous Al₈₈Zr₁₂ oxide", "family": "amorphous high-κ oxides", "design": {"base": "Al", "second": "Zr", "second_percent": 12, "third": null, "third_percent": 0, "fourth": null, "fourth_percent": 0, "nitrogen": 0}, "nominal_atomic_percent": {"Al": 34.38, "O": 60.94, "Zr": 4.69}, "method": "One cell of this glass, which learned potentials quenched from the melt and DFT then relaxed. One cell's values scatter about the glass's. Springs kept the hot anions from pairing. So fast a quench leaves more disorder than a real glass has, and the composition may really crystallise or unmix. VASP then calculated the cells in r²SCAN+rVV10 at one k-point, without spin. A cell counts as relaxed if no force is over 0.15 eV/Å. A learned potential proposes how the ions follow a strain or a field, and directions in which it slides are pinned. That can leave one cell's modulus a fifth too high. The moduli are Voigt's averages, an upper bound. Neighbours are counted within 1.32 times the cation's usual distance to its three nearest anions, and their means are over the cations. The mean bond length averages each kind of bond's median. The formation energy is from the elements' crystals and molecules, whose runs had their own cutoff and k-meshes, with no correction. The electrons' responses are plain r²SCAN's. The spectrum is of independent electrons on a finer mesh, with the empty bands raised by HSE06's shift. Tauc's line is fitted where α is 30,000 to 200,000 per cm, and no gap is given where it ends well below the cells' lowest transitions. The index is at 633 nm, from ε∞ in a finite field, with that spectrum's dispersion.", "check_against_measurements": {"summary": "Against measurements on dense films and bulk glasses of oxides and oxynitrides, this method's mean error, and its root-mean-square error in a change, were: density 1% low and 5% (45 cases); Young's modulus 18% low and 21% (29 cases); index 1% high and 3% (34 cases); dielectric constant κ 3% low and 37% (76 cases); Tauc gap 13% low and 23% (31 cases, and 1 with no value). Over amorphous materials of all sorts, they were 1% high and 2% for 50 bond lengths, and 1% high and 13% for 53 coordination numbers. No formation energy or thermal conductivity was compared.", "properties": {"density": {"bar": "met", "least_change_taken_as_resolved": "12%"}, "Young's modulus": {"bar": "missed, with an error in a change of 21% (23% among films), against a bar of 11% and 64% for predicting no change", "least_change_taken_as_resolved": "26%"}, "refractive index": {"bar": "missed, with an error in a change of 4.1% among films, against a bar of 3.5% and 19% for predicting no change", "least_change_taken_as_resolved": "7%"}, "dielectric constant κ": {"bar": "missed, with an error in a change of 37% (45% among films), against a bar of 15% and 90% for predicting no change", "least_change_taken_as_resolved": "57%"}, "Tauc gap": {"bar": "missed, with an error in a change of 23%, against a bar of 9% and 39% for predicting no change", "least_change_taken_as_resolved": "26%"}, "mean bond length": {"bar": "missed, with an error in a change of 2.7% among films, against a bar of 2% and 22% for predicting no change", "least_change_taken_as_resolved": "4%"}, "mean coordination number": {"bar": "missed, with an error in a change of 13% (15% among films), against a bar of 10% and 69% for predicting no change", "least_change_taken_as_resolved": "17%"}}}, "atoms_in_the_cell": {"Al": 34, "O": 59, "Zr": 4}, "density_g_per_cm3": 3.558, "youngs_modulus_gpa": 167.848, "mean_coordination": 4.868, "mean_bond_length_angstrom": 1.858, "formation_energy_ev_per_atom": -3.278, "bulk_modulus_gpa": 123.365, "shear_modulus_gpa": 65.914, "failures": [], "structure_from_the_learned_potential": {"cubic_cell_side_angstrom": 10.143, "positions_angstrom": {"Al": [[2.096, 4.054, 9.843], [9.437, 4.454, 9.537], [4.149, 9.484, 1.03], [3.644, 6.763, 0.692], [5.649, 6.711, 7.704], [5.037, 4.779, 9.602], [5.091, 1.389, 3.555], [0.415, 4.834, 7.079], [7.541, 1.49, 5.926], [7.509, 8.348, 6.115], [7.148, 9.297, 8.767], [5.503, 10.024, 6.435], [0.932, 2.769, 2.493], [2.792, 2.732, 5.022], [2.76, 7.026, 3.664], [3.278, 8.363, 7.853], [0.832, 9.777, 1.673], [5.32, 8.46, 3.463], [5.428, 3.113, 6.809], [8.691, 6.614, 8.169], [0.639, 7.886, 6.014], [3.679, 5.292, 6.188], [9.076, 8.363, 3.426], [7.985, 4.703, 6.163], [8.864, 1.375, 3.122], [2.899, 9.813, 5.028], [0.318, 0.894, 5.829], [5.648, 1.632, 9.292], [7.815, 0.097, 1.076], [0.956, 5.04, 4.566], [7.324, 3.149, 0.994], [2.786, 1.447, 0.182], [1.481, 2.05, 7.996], [8.59, 4.67, 3.229]], "O": [[0.772, 3.7, 8.427], [0.055, 6.58, 7.172], [0.74, 5.009, 0.345], [1.984, 2.815, 1.074], [5.0, 5.45, 1.325], [9.044, 8.16, 5.214], [5.904, 3.256, 9.96], [8.739, 4.791, 7.87], [1.99, 4.741, 6.201], [1.155, 9.588, 5.264], [0.562, 8.42, 2.771], [6.042, 6.266, 9.365], [6.057, 8.723, 5.14], [6.251, 6.949, 3.185], [10.141, 5.506, 3.135], [7.445, 1.667, 1.945], [3.754, 9.638, 6.588], [1.798, 3.585, 3.835], [5.115, 4.708, 7.609], [3.609, 8.219, 9.614], [8.559, 7.179, 2.215], [1.528, 8.506, 7.528], [4.46, 0.809, 0.078], [7.187, 3.124, 6.513], [10.025, 0.959, 7.516], [3.559, 8.532, 4.008], [3.324, 5.335, 9.692], [9.359, 3.119, 2.931], [1.46, 6.804, 4.835], [1.71, 1.987, 6.2], [8.265, 9.798, 2.875], [7.114, 8.694, 0.366], [3.42, 1.218, 4.31], [5.845, 8.549, 7.811], [8.766, 6.213, 9.935], [0.894, 8.227, 0.192], [8.739, 3.111, 0.075], [9.552, 0.06, 0.535], [3.967, 6.857, 7.062], [8.988, 1.362, 4.952], [2.539, 0.049, 1.395], [2.995, 2.746, 8.941], [7.312, 4.798, 4.485], [5.984, 1.222, 5.094], [7.128, 0.742, 9.541], [5.156, 3.02, 2.965], [9.685, 4.48, 5.551], [5.235, 10.069, 2.587], [4.73, 7.921, 1.61], [8.606, 8.422, 8.167], [1.739, 0.688, 9.121], [0.493, 1.066, 2.754], [5.303, 1.535, 7.578], [2.403, 6.59, 1.991], [4.232, 3.57, 5.607], [7.369, 10.114, 6.831], [7.346, 4.702, 1.919], [3.928, 5.811, 4.396], [7.286, 6.556, 6.799]], "Zr": [[5.49, 4.923, 3.294], [0.253, 9.477, 8.888], [6.816, 6.831, 1.16], [0.286, 6.722, 1.357]]}}, "structure_relaxed_by_dft": {"cubic_cell_side_angstrom": 10.128, "positions_angstrom": {"Al": [[2.099, 4.047, 9.824], [9.424, 4.438, 9.524], [4.16, 9.47, 1.04], [3.638, 6.758, 0.685], [5.633, 6.693, 7.689], [5.031, 4.771, 9.595], [5.097, 1.383, 3.541], [0.414, 4.828, 7.072], [7.528, 1.487, 5.929], [7.493, 8.332, 6.111], [7.13, 9.291, 8.75], [5.49, 10.008, 6.426], [0.928, 2.768, 2.484], [2.795, 2.724, 4.999], [2.74, 7.027, 3.651], [3.273, 8.352, 7.841], [0.843, 9.757, 1.674], [5.315, 8.442, 3.464], [5.413, 3.112, 6.796], [8.671, 6.605, 8.16], [0.636, 7.876, 6.01], [3.668, 5.293, 6.171], [9.064, 8.347, 3.427], [7.969, 4.69, 6.155], [8.85, 1.372, 3.12], [2.888, 9.802, 5.014], [0.317, 0.901, 5.816], [5.642, 1.635, 9.276], [7.801, 0.099, 1.075], [0.961, 5.03, 4.564], [7.313, 3.146, 0.999], [2.792, 1.442, 0.185], [1.481, 2.045, 7.981], [8.579, 4.67, 3.23]], "O": [[0.773, 3.691, 8.416], [0.049, 6.571, 7.166], [0.741, 4.995, 0.344], [1.987, 2.809, 1.071], [4.991, 5.435, 1.314], [9.031, 8.151, 5.214], [5.9, 3.253, 9.951], [8.728, 4.781, 7.858], [1.983, 4.74, 6.194], [1.149, 9.576, 5.262], [0.567, 8.403, 2.776], [6.042, 6.254, 9.347], [6.046, 8.709, 5.136], [6.242, 6.932, 3.191], [0.005, 5.5, 3.133], [7.426, 1.666, 1.952], [3.741, 9.626, 6.572], [1.798, 3.581, 3.824], [5.106, 4.712, 7.591], [3.61, 8.205, 9.595], [8.548, 7.167, 2.215], [1.525, 8.483, 7.523], [4.464, 0.807, 0.083], [7.172, 3.119, 6.512], [10.009, 0.966, 7.505], [3.553, 8.521, 4.003], [3.32, 5.332, 9.672], [9.341, 3.116, 2.93], [1.451, 6.798, 4.83], [1.713, 1.989, 6.184], [8.258, 9.781, 2.869], [7.103, 8.684, 0.362], [3.422, 1.212, 4.293], [5.83, 8.533, 7.796], [8.752, 6.201, 9.923], [0.899, 8.227, 0.201], [8.724, 3.093, 0.075], [9.541, 0.057, 0.542], [3.957, 6.854, 7.039], [8.969, 1.36, 4.947], [2.545, 0.045, 1.394], [3.002, 2.741, 8.924], [7.296, 4.788, 4.483], [5.976, 1.219, 5.086], [7.121, 0.747, 9.525], [5.147, 3.01, 2.943], [9.668, 4.473, 5.542], [5.239, 10.046, 2.583], [4.727, 7.901, 1.609], [8.587, 8.408, 8.159], [1.741, 0.685, 9.108], [0.495, 1.064, 2.753], [5.289, 1.532, 7.562], [2.398, 6.582, 1.982], [4.225, 3.571, 5.59], [7.357, 10.096, 6.826], [7.337, 4.696, 1.922], [3.901, 5.805, 4.381], [7.271, 6.545, 6.785]], "Zr": [[5.474, 4.916, 3.291], [0.246, 9.473, 8.879], [6.806, 6.819, 1.157], [0.285, 6.711, 1.352]]}}, "run_times": ["melt and quench on the learned potential PET-MAD-S 1.6 (with VASP's single points, to correct its pressure), 6 runs (97 to 100 atoms): 5,887 to 7,781 s each on 4 vCPUs (AMD EPYC).", "r²SCAN+rVV10 relaxation in VASP, 6 runs (97 to 100 atoms): 169 to 332 s each on 16 vCPUs (AMD EPYC, Intel Xeon).", "r²SCAN response to a field in VASP, 4 runs (97 to 100 atoms): 637 to 1,024 s each on 16 vCPUs (AMD EPYC, Intel Xeon).", "r²SCAN+rVV10 force constants in VASP, 4 runs (97 to 100 atoms): 427 to 830 s each on 16 vCPUs (AMD EPYC).", "r²SCAN+rVV10 elastic constants in VASP, 6 runs (97 to 100 atoms): 725 to 1,047 s each on 16 vCPUs (AMD EPYC, Intel Xeon).", "HSE06 levels in VASP, 4 runs (97 to 100 atoms): 125 to 184 s each on 16 vCPUs (AMD EPYC, Intel Xeon).", "r²SCAN optical spectrum in VASP, 4 runs (97 to 100 atoms): 295 to 479 s each on 16 vCPUs (AMD EPYC, Intel Xeon)."]}